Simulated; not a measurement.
{"material": "amorphous Y₀.₇P₀.₃O₁.₈ on SiGe", "family": "amorphous insulators on silicon, germanium and other cubic channels", "design": {"channel": "SiGe", "host": "Y", "guest": "P", "share": 0.3, "nitrogen": 0}, "what": "one cell of amorphous Y₀.₇P₀.₃O₁.₈", "formula": "Y25O65P11", "method": "Quenched from the melt with the learned potential PET-MAD, which also gave the vibrations, and relaxed with its cell in r²SCAN (our DFT code). The gap with vibrations is from one snapshot, so its difference from the gap at rest is noisy. A gap is at Γ. It passes over one filled level for every 20 anions, and up to as many empty ones that are spread over fewer than ten atoms. The optical permittivity is from r²SCAN in VASP.", "check_against_measurements": {"summary": "This method failed its check, against internal photoemission from one group on 12 channels and photoemission from seven groups on silicon. Between channels, a change in the insulator's conduction edge over the channel's valence edge was 0.68 eV off (root mean square), where 0.5 was allowed and predicting no change gives 0.70. A change of insulator was 0.69 eV off for electrons, against 0.64, and 0.87 for holes, against 0.92. Without silica, both were about twice as far off as predicting no change. Against internal photoemission, the conduction edges of insulators other than silica lay 0.5 eV too low on silicon, on average, and 0.5 eV too high on germanium. Barriers for holes were 0.7 eV too high on average, and Al₂O₃'s and HfO₂'s on silicon 0.9 to 2.3 eV too high. Nine of the alloy channels weren't compared, SiGe among them. The channel's gap, which the barrier for electrons subtracts, is unchecked, as are the density, the permittivity and the bonds.", "properties": {}}, "caveats": ["By our own rule, a cell is partly crystallised if its cations' strongest Bragg peak is over half a perfect crystal's. Glassy ones have 0.15 to 0.4 of it, and some lie between.", "The hybrid's gaps of these glasses can miss those of real films by about 2 eV either way. Silica's is 9.9 eV against a measured 8.9 (Afanas'ev and Stesmans, 2000)."], "quench_ps": 13.8, "partly_crystallised": false, "density_g_cm3": 4.355, "optical_permittivity_zz": 3.222, "gap_ev": {"r2scan": 4.877, "hse06": 5.92, "dielectric_dependent_pbe0": 7.231, "dielectric_dependent_pbe0_with_vibrations": 7.04}, "cations": {"P": {"anions_around": 4.0, "median_bond_angstrom": 1.541}, "Y": {"anions_around": 7.0, "median_bond_angstrom": 2.342}}, "largest_force_left_ev_angstrom": 0.046, "structure_from_learned_potential": {"lattice_angstrom": [[11.06, 0.0, 0.0], [0.0, 11.06, 0.0], [0.0, 0.0, 11.06]], "sites_fractional": [["O", 0.5957, 0.0986, 0.979], ["O", 0.3559, 0.3629, 0.4988], ["O", 0.6462, 0.3214, 0.0563], ["O", 0.8332, 0.0921, 0.5238], ["Y", 0.9258, 0.5807, 0.0077], ["Y", 0.1753, 0.3613, 0.1465], ["O", 0.2697, 0.1702, 0.2407], ["Y", 0.2623, 0.1955, 0.5038], ["O", 0.8292, 0.7671, 0.9614], ["O", 0.1872, 0.0805, 0.6542], ["P", 0.4627, 0.5241, 0.2088], ["O", 0.6515, 0.9861, 0.3247], ["Y", 0.9786, 0.0122, 0.6214], ["O", 0.5913, 0.4935, 0.2587], ["O", 0.6061, 0.6172, 0.7451], ["P", 0.2263, 0.7282, 0.0212], ["P", 0.9902, 0.3098, 0.6823], ["Y", 0.7511, 0.5836, 0.3859], ["O", 0.9465, 0.9111, 0.0898], ["Y", 0.8836, 0.2483, 0.4034], ["O", 0.2396, 0.7969, 0.9006], ["Y", 0.7042, 0.4543, 0.6439], ["Y", 0.3764, 0.5565, 0.5552], ["P", 0.6577, 0.4134, 0.9549], ["O", 0.9177, 0.427, 0.6872], ["O", 0.3999, 0.9789, 0.2295], ["O", 0.1174, 0.9363, 0.2566], ["O", 0.8442, 0.6477, 0.184], ["O", 0.0292, 0.2782, 0.5531], ["O", 0.1128, 0.8224, 0.6705], ["Y", 0.6898, 0.1271, 0.172], ["O", 0.9748, 0.6188, 0.404], ["O", 0.721, 0.5317, 0.9912], ["P", 0.8303, 0.8979, 0.0156], ["O", 0.433, 0.0637, 0.5999], ["O", 0.1347, 0.472, 0.3131], ["O", 0.0637, 0.4563, 0.0221], ["O", 0.5555, 0.7815, 0.9535], ["O", 0.4294, 0.9533, 0.7919], ["O", 0.2636, 0.3254, 0.9574], ["Y", 0.178, 0.4852, 0.8576], ["Y", 0.4625, 0.6209, 0.8783], ["P", 0.6645, 0.8584, 0.374], ["P", 0.1123, 0.5845, 0.3866], ["O", 0.1601, 0.5764, 0.5174], ["O", 0.4883, 0.6075, 0.1003], ["O", 0.1599, 0.6997, 0.3207], ["Y", 0.4705, 0.9481, 0.0004], ["O", 0.9588, 0.3226, 0.2123], ["Y", 0.5464, 0.3495, 0.4138], ["Y", 0.9886, 0.661, 0.623], ["O", 0.7943, 0.416, 0.4524], ["O", 0.0965, 0.0096, 0.8918], ["O", 0.0877, 0.1107, 0.4103], ["O", 0.2739, 0.6001, 0.0052], ["O", 0.6187, 0.0633, 0.7262], ["O", 0.7949, 0.6394, 0.5816], ["O", 0.3264, 0.5628, 0.7469], ["Y", 0.6631, 0.704, 0.1038], ["P", 0.9437, 0.2051, 0.1395], ["O", 0.7243, 0.36, 0.8442], ["O", 0.49, 0.1762, 0.1797], ["O", 0.3686, 0.7554, 0.5172], ["P", 0.4784, 0.0708, 0.7312], ["O", 0.4348, 0.1446, 0.3914], ["O", 0.7198, 0.9115, 0.0999], ["O", 0.8929, 0.1133, 0.2319], ["O", 0.5249, 0.4337, 0.9146], ["P", 0.117, 0.9782, 0.3884], ["Y", 0.2885, 0.8892, 0.6358], ["O", 0.2455, 0.9536, 0.4383], ["O", 0.2964, 0.8064, 0.1136], ["O", 0.5806, 0.7708, 0.3018], ["O", 0.0713, 0.1788, 0.0894], ["O", 0.0202, 0.6236, 0.8235], ["Y", 0.1646, 0.0004, 0.0762], ["O", 0.3936, 0.4089, 0.1708], ["O", 0.8314, 0.9819, 0.9071], ["Y", 0.6398, 0.0978, 0.5079], ["O", 0.885, 0.8447, 0.6998], ["Y", 0.6993, 0.7743, 0.6823], ["O", 0.1099, 0.3242, 0.7559], ["O", 0.0891, 0.7292, 0.0556], ["O", 0.6205, 0.2806, 0.582], ["O", 0.8499, 0.2048, 0.0373], ["O", 0.6879, 0.2188, 0.3439], ["Y", 0.7508, 0.1574, 0.8608], ["Y", 0.4444, 0.2582, 0.0001], ["Y", 0.9705, 0.7844, 0.2641], ["Y", 0.3517, 0.7912, 0.3263], ["O", 0.9229, 0.199, 0.7397], ["P", 0.3957, 0.1151, 0.261], ["O", 0.39, 0.5912, 0.3066], ["O", 0.6311, 0.8678, 0.51], ["O", 0.4259, 0.1825, 0.7945], ["O", 0.7921, 0.8056, 0.3635], ["O", 0.0191, 0.8988, 0.4474], ["Y", 0.0308, 0.8286, 0.8511], ["O", 0.5726, 0.525, 0.5047], ["Y", 0.2085, 0.159, 0.8376], ["O", 0.3212, 0.081, 0.9947]]}, "structure_after_r2scan": {"lattice_angstrom": [[10.732, -0.226, -0.087], [-0.226, 11.32, -0.291], [-0.087, -0.291, 11.324]], "sites_fractional": [["O", 0.5779, 0.0897, 0.9981], ["O", 0.3615, 0.3731, 0.4927], ["O", 0.6407, 0.3198, 0.0105], ["O", 0.8371, 0.1115, 0.5382], ["Y", 0.9218, 0.5887, 0.0091], ["Y", 0.1579, 0.3642, 0.136], ["O", 0.2687, 0.1657, 0.2013], ["Y", 0.273, 0.2078, 0.53], ["O", 0.8165, 0.7725, 0.9589], ["O", 0.1832, 0.0636, 0.6491], ["P", 0.4596, 0.5175, 0.2029], ["O", 0.6681, 0.9758, 0.3481], ["Y", 0.9753, 0.0137, 0.6227], ["O", 0.5889, 0.4801, 0.2496], ["O", 0.5763, 0.6131, 0.7188], ["P", 0.2191, 0.7315, 0.0489], ["P", 0.0481, 0.3093, 0.6703], ["Y", 0.7584, 0.5746, 0.3844], ["O", 0.9521, 0.9073, 0.0851], ["Y", 0.8846, 0.2502, 0.4115], ["O", 0.2082, 0.8339, 0.9623], ["Y", 0.6975, 0.4531, 0.632], ["Y", 0.3903, 0.5595, 0.5661], ["P", 0.6478, 0.4169, 0.9218], ["O", 0.9984, 0.432, 0.7021], ["O", 0.4317, 0.0045, 0.205], ["O", 0.1275, 0.9367, 0.2518], ["O", 0.8342, 0.6531, 0.1818], ["O", 0.0515, 0.2808, 0.5378], ["O", 0.1115, 0.8019, 0.6745], ["Y", 0.6707, 0.0961, 0.1935], ["O", 0.9765, 0.6189, 0.401], ["O", 0.7084, 0.5363, 0.9697], ["P", 0.8246, 0.8991, 0.0211], ["O", 0.4353, 0.0664, 0.6007], ["O", 0.1334, 0.4857, 0.2943], ["O", 0.0439, 0.4516, 0.0135], ["O", 0.5377, 0.778, 0.9546], ["O", 0.4233, 0.9549, 0.782], ["O", 0.2454, 0.3227, 0.9544], ["Y", 0.1634, 0.4792, 0.8548], ["Y", 0.4537, 0.6144, 0.8726], ["P", 0.6733, 0.8495, 0.3875], ["P", 0.1163, 0.5875, 0.3815], ["O", 0.168, 0.5674, 0.5061], ["O", 0.486, 0.5935, 0.0968], ["O", 0.1673, 0.7063, 0.3354], ["Y", 0.4429, 0.9401, 0.9926], ["O", 0.9554, 0.3177, 0.2285], ["Y", 0.5373, 0.3441, 0.3976], ["Y", 0.0127, 0.6276, 0.6309], ["O", 0.8102, 0.4183, 0.4636], ["O", 0.0755, 0.0146, 0.8841], ["O", 0.1335, 0.1144, 0.4007], ["O", 0.2624, 0.62, 0.9823], ["O", 0.6196, 0.0775, 0.7352], ["O", 0.8109, 0.631, 0.598], ["O", 0.3047, 0.5679, 0.7446], ["Y", 0.6544, 0.7072, 0.1006], ["P", 0.9294, 0.2001, 0.1578], ["O", 0.725, 0.366, 0.8186], ["O", 0.4974, 0.2151, 0.1969], ["O", 0.3762, 0.7477, 0.5234], ["P", 0.4755, 0.073, 0.7327], ["O", 0.4123, 0.151, 0.3828], ["O", 0.7208, 0.905, 0.1144], ["O", 0.8947, 0.1066, 0.2464], ["O", 0.5098, 0.4291, 0.8868], ["P", 0.1393, 0.9817, 0.3823], ["Y", 0.2836, 0.8865, 0.6223], ["O", 0.2647, 0.938, 0.4297], ["O", 0.3162, 0.7834, 0.1392], ["O", 0.5854, 0.7683, 0.3042], ["O", 0.0476, 0.1819, 0.0856], ["O", 0.0134, 0.6329, 0.837], ["Y", 0.146, 0.0145, 0.0725], ["O", 0.3763, 0.4092, 0.1589], ["O", 0.8127, 0.9902, 0.9295], ["Y", 0.6389, 0.1052, 0.5168], ["O", 0.8708, 0.8732, 0.7085], ["Y", 0.7007, 0.7653, 0.6758], ["O", 0.1885, 0.3166, 0.7108], ["O", 0.0878, 0.7065, 0.0992], ["O", 0.6054, 0.2867, 0.5697], ["O", 0.8161, 0.1985, 0.0748], ["O", 0.6861, 0.2082, 0.3548], ["Y", 0.7284, 0.1618, 0.8966], ["Y", 0.4301, 0.2573, 0.0064], ["Y", 0.978, 0.7825, 0.2687], ["Y", 0.3668, 0.7793, 0.3362], ["O", 0.9854, 0.2106, 0.7403], ["P", 0.3955, 0.131, 0.2478], ["O", 0.3945, 0.5859, 0.3023], ["O", 0.6314, 0.8573, 0.5174], ["O", 0.4213, 0.1805, 0.797], ["O", 0.8009, 0.7946, 0.3824], ["O", 0.0298, 0.9179, 0.4433], ["Y", 0.0158, 0.8341, 0.8425], ["O", 0.5859, 0.5237, 0.4879], ["Y", 0.1961, 0.1542, 0.8317], ["O", 0.3094, 0.0834, 0.9819]]}, "run_times": ["r²SCAN and HSE06 on the channel's crystal in our DFT code (8 atoms): 40 s on 16 vCPUs (AMD EPYC).", "melt, quench and vibrations of the glass with PET-MAD, 6 runs (101 atoms): 1,452 to 2,289 s each on 4 vCPUs (AMD EPYC).", "r²SCAN relaxation of the glass in our DFT code, 6 runs (101 atoms): 129 to 437 s each on 16 vCPUs (AMD EPYC).", "levels of the glass in our DFT code, once with HSE06 and twice with dielectric-dependent PBE0, 6 runs (101 atoms): 184 to 382 s each on 16 vCPUs (AMD EPYC).", "melt and quench of the insulator on the channel with PET-MAD, 10 runs (216 atoms): 576 to 1,354 s each on 16 vCPUs (AMD EPYC, Intel Xeon).", "r²SCAN relaxation of the stack in our DFT code, 10 runs (216 atoms): 161 to 466 s each on 16 vCPUs (AMD EPYC, Intel Xeon)."]}